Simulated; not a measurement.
{"fragment": "CH3C", "formula": "C2H3", "face": "D0₂₃-ZrAl₃(110)", "about": "Part of a network of reactions for the thermal atomic layer deposition of ZrAl3 on itself. The slab was cut from the crystal at rev-vdW-DF2's lattice (a = 4.007, c = 17.296 Å), and is 8.6 Å thick, with its lowest 57% of atoms held and Al outermost. In rev-vdW-DF2 it had the lowest surface energy of 26 endings of 5 low-index faces that aren't polar, each in its smallest cell, at chemical potentials midway between those of the film's equilibria with its two neighbouring solids. In rev-vdW-DF2's tests of this slab with Cl, CO and an adatom, a finer k-mesh than the energies' moved an energy of adsorption by up to 0.03 eV (1.9%), a wider cell (where the site was the same) by 0.01 eV (0.7%), and more held layers by 0.05 eV (3.6%), where the percentages are of those energies' mean size. The film is taken to be this form of the crystal, though it may grow in another, or be amorphous.", "method": "Plane-wave PAW DFT. rev-vdW-DF2 made the structures and vibrations, from starts that learned potentials proposed, and r²SCAN+rVV10, optB88-vdW and RPBE are single points on those structures. optB88-vdW is close kin to rev-vdW-DF2, so their agreement shows little, and RPBE has no dispersion, so it binds large fragments too weakly. A star marks what is adsorbed. Each fragment is alone in its cell on a clean face, where a film that grows is crowded and rough. Energies are electronic, with no zero-point energy unless they say so. The slab is Al66Zr18, with its lowest 48 atoms held, in a cell of 1.47 nm² by 25 Å, with a dipole correction. Its k-mesh is 2×2 shifted for structures and 3×3 shifted for energies, which are extrapolated from a Gaussian smearing of 0.2 eV. Each energy had a search for lower electronic states. rev-vdW-DF2's also tested for a magnet, and the other methods have spin only where it found one. Free molecules and solids were relaxed in rev-vdW-DF2 too, in cells and meshes of their own, and each method has one cutoff for them and the slab. Atoms count as bonded within 1.22 times the sum of their covalent radii plus 0.1 Å, and hollows of different stacking aren't told apart. Wavenumbers are with the slab held still, so by the reduced mass the stretch of a bond to one of its atoms is too low, by up to about half where that atom is much the lighter.", "search": "The learned potential PET-MAD relaxed 40 starts, which were made by docking it at random sites. It then tried 16 changes to the lowest. Another learned potential relaxed 96 more starts. DFT relaxed 4 of the proposed structures.", "known_errors": ["Against 9 binding energies of H, O and small molecules on Ru, Rh and Ir, derived from measurements, the mean absolute error was 0.33 eV (29% of the mean size) in rev-vdW-DF2, 0.49 (43%) in r²SCAN+rVV10, 0.33 (29%) in optB88-vdW and 0.29 (25%) in RPBE. In rev-vdW-DF2, all of them were too strong. RPBE's error is mostly that of NH₃ and two alkanes, which it binds too weakly or not at all. In rev-vdW-DF2, 7 differences between them of over 0.2 eV (0.61 on average) were 25% off, and 100% had the right sign. So rev-vdW-DF2 missed our pass mark (0.2 eV and 25%, with differences under 50% off and 85% right in sign). Trends between faces are barely tested. No measured case had a halogen, a precursor or a large ligand, or was on Mo or a compound.", "A random 75 early fragments were searched again, about three times as hard and from another seed. In rev-vdW-DF2 that found a state over 0.1 eV lower (3% of a mean formation energy) in 6 of them, by at most 0.8 eV. The larger ones among them had had about 50 to 65 starts on PET-MAD, where later ones have 112."], "formation_energy_eV": {"reaction": "2 CH4(g) → CH3C* + 2.5 H2(g)", "rev-vdW-DF2": 1.97, "r²SCAN+rVV10": 2.14, "optB88-vdW": 1.89, "RPBE": 2.58, "range": "0.69 eV, 32% of their mean size (0.25 eV without RPBE)", "signs": "agree"}, "in_rev-vdW-DF2": {"bonded": "C to 2 Al and 1 Zr", "bonds_to_the_slab_Å": {"C1–Al(s)": [1.92, 1.92], "C1–Zr(s)": [2.52]}, "own_bonds_Å": {"C1–C2": 1.54, "C2–H3": 1.1, "C2–H4": 1.1, "C2–H5": 1.1}, "bader_charge_e": -1.79, "bader_charges_e": {"C1": -1.79, "C2": 0.03, "H3": -0.02, "H4": -0.0, "H5": -0.02}, "work_function_eV": {"clean": 4.21, "with_it": 4.18}, "d_band_centre_of_the_bonded_atoms_when_clean_eV": 1.24, "largest_move_of_a_slab_atom_Å": 0.32, "wavenumbers_cm-1": "76 121 159 272 287 666 942 979 1018 1342 1424 1438 2885 2929 2952", "poses_and_their_eV_above_it_on_the_structures_mesh": [["C to 2 Al and 1 Zr", 0.0], ["C to 3 Al", 0.11], ["C to 2 Al and 1 Zr", 0.24]], "structure_Å": "C1 0.00 0.00 0.66; C2 0.20 -0.19 2.18; H3 1.23 0.03 2.50; H4 -0.47 0.46 2.77; H5 -0.01 -1.23 2.50; Zr(s) 1.10 -1.08 -1.34; Al(s) 0.91 1.55 -0.03; Al(s) -1.53 -0.93 -0.03"}, "run_times": ["a search for a fragment's poses with the learned potential PET-MAD (89 atoms): 178 s on 16 vCPUs (AMD EPYC).", "relaxations with a learned potential, and not DFT (89 atoms): 12 s on one shared H100.", "rev-vdW-DF2 relaxation of a slab, 5 runs (84 to 89 atoms): 34 to 166 s each on 16 vCPUs (AMD EPYC, Intel Xeon).", "rev-vdW-DF2 single point on a slab, with a search for lower electronic states, 3 runs (84 to 89 atoms): 63 to 310 s each on 16 vCPUs (AMD EPYC, Intel Xeon).", "r²SCAN+rVV10 single point on a slab, with a search for lower electronic states, 2 runs (84 to 89 atoms): 99 to 356 s each on 16 vCPUs (AMD EPYC, Intel Xeon).", "optB88-vdW single point on a slab, with a search for lower electronic states, 2 runs (84 to 89 atoms): 37 to 56 s each on 16 vCPUs (AMD EPYC).", "RPBE single point on a slab, with a search for lower electronic states, 2 runs (84 to 89 atoms): 31 s each on 16 vCPUs (AMD EPYC).", "rev-vdW-DF2 force constants of an adsorbate by finite differences in the DFT code (89 atoms): 312 s on 16 vCPUs (AMD EPYC)."]}